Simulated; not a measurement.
{"formula": "HoCuIn", "space_group": "P-62m", "property": "plasma frequency and Fermi velocity", "method": {"name": "r²SCAN", "program": "Our DFT code and BoltzTraP2 26.3.1", "known_error": "In our tests on 28 metals, its plasma frequencies missed the measured ones by 13% in the median and were mostly too high, most of all in the magnets Fe and FeSn, at 1.7 and 2.6 times the measured."}, "notes": ["BoltzTraP2 interpolated the bands from 260 irreducible k-points. The sums over the Fermi surface are at 300 K, without spin–orbit coupling. The plasma frequency is Drude's, unscreened. All electrons are taken to have one mean free path λ, which isn't calculated. Correlations that make electrons heavier are left out.", "The remaining notes are on the crystal's structure and ground state.", "Ho is calculated as trivalent, with its 4f electrons held in the core, so their moment and levels are left out. Its PAW file is pslibrary's, regenerated with an added f projector that was set by agreement with VASP."], "values": {"plasma_frequency_eV": 3.79, "rms_fermi_velocity_1e5_m_per_s": 5.65, "resistivity_times_mean_free_path_1e-16_ohm_m2": 20.2, "lowest_plasma_frequency_eV": 2.51, "highest_plasma_frequency_eV": 5.52, "resistivity_times_mean_free_path_along_best_axis_1e-16_ohm_m2": 10.1, "resistivity_times_mean_free_path_along_worst_axis_1e-16_ohm_m2": 40.1}, "structure": {"cell": {"a": 7.445, "c": 3.84}, "sites": [["Ho", "3f", 0.4097, 0, 0], ["Cu", "1a", 0, 0, 0], ["Cu", "2d", "1/3", "2/3", 0.5], ["In", "3g", 0.7439, 0, 0.5]], "relaxed_in": "r²SCAN", "starting_structure": "a calculated one from the Materials Project"}, "ground_state": {"method": "r²SCAN", "program": "our DFT code", "energy_above_hull_meV_per_atom": 0, "magnetic_order_without_4f_moments": "none"}, "notes_on_the_results": {"notes": ["The plasma frequency is 2.51 eV in the ab plane and 5.52 along c, with a root mean square of 3.79. On their own k-mesh, these sums have 0.35 states per eV and atom at the Fermi level.", "The resistivity times λ is 40.1 × 10⁻¹⁶ Ω m² in the ab plane and 10.1 along c, with a harmonic mean of 20.2."]}, "run_times": {"this_property": ["Our DFT code, r²SCAN single point with band energies, 2 runs (9 atoms, 270 k-points): 44 s (bands at 56 k-points) and 47 s (bands at 108 k-points) on 4 vCPUs (AMD EPYC).", "Our DFT code, r²SCAN single point with band energies, 3 runs (9 atoms, 270 k-points): from 18 s (bands at 260 k-points) to 34 s (bands at 320 k-points) on 16 vCPUs (AMD EPYC), summing to 84 s.", "BoltzTraP2, band interpolation and Boltzmann transport, 3 runs (9 atoms): from 5 s (5 bands, 56 irreducible k-points) to 6 s (7 bands, 260 irreducible k-points) on 4 vCPUs (AMD EPYC), summing to 17 s.", "Together these used 30 vCPU-minutes."]}}